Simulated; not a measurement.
{"step": "Ru(C6H6)(chd)* → Ru(C6H6)* + chd*", "covered_by": "NH*, 6 in the cell, or 3.8 a nm²", "abbreviations": {"chd": "1,3-cyclohexadiene, C6H8", "C6H6": "benzene, C6H6"}, "face": "Ru(0001)", "about": "Part of a network of reactions for the thermal atomic layer deposition of Ru on itself. The slab was cut from the crystal at rev-vdW-DF2's lattice (a = 2.711, c = 4.276 Å), and is 6.4 Å thick, with its lowest 50% of atoms held. In rev-vdW-DF2's tests of this slab with Cl, CO and an adatom, a finer k-mesh than the energies' moved an energy of adsorption by up to 0.01 eV (0.5%), a wider cell (where the site was the same) by 0.01 eV (0.6%), and more held layers by 0.07 eV (3.3%), where the percentages are of those energies' mean size.", "method": "Plane-wave PAW DFT in our DFT code. rev-vdW-DF2 made the structures and vibrations, from starts that learned potentials proposed, and r²SCAN+rVV10, optB88-vdW and RPBE are single points on those structures. optB88-vdW is close kin to rev-vdW-DF2, so their agreement shows little. RPBE has no dispersion, so it binds large fragments too weakly, to the slab and to each other. A star marks what is adsorbed. Energies are electronic, with no zero-point energy unless they say so. PET-MAD ran with D3 dispersion. The slab is Ru100, with its lowest 50 atoms held, in a cell of 1.59 nm² by 27.5 Å, with a dipole correction. Its k-mesh is 2×2 shifted for structures and 3×3 shifted for energies, which are extrapolated from a Gaussian smearing of 0.2 eV. Each energy had a search for lower electronic states. rev-vdW-DF2's also tested for a magnet, and the other methods have spin only where it found one. In a bond or a structure the slab's atoms are marked (s) and the layer's (l), and z is from the slab's highest atom under the layer alone. Atoms count as bonded within 1.22 times the sum of their covalent radii plus 0.1 Å, and hollows of different stacking aren't told apart. Wavenumbers are with the slab held still, so by the reduced mass the stretch of a bond to one of its atoms is too low, by up to about half where that atom is much the lighter. The layer is held still too, so the stretch of a heavy atom's bond to one of its light atoms can be several times too low. The layer's copies are spectators, and whatever the equation names is added to them. Every structure has that same count, which stay whole on the slab but are arranged anew, and its energy is taken against the layer alone, as its own search arranged it, which needn't be the lowest way. What is added can squeeze the spectators into the rest of a small cell, which can cost more than on a wide face at this coverage. Only a metal atom that is added, bare or in a complex, may bond to spectators, and not if one of its ligands is their like. Any other bond to one counts as another species, and so as another step. Whether such a layer would form, or last at a process's temperature, isn't tested here. Each reactant and product is at its lowest found, in a cell of its own with the whole layer. But Ru(C6H6)(chd)* was sought by landing the free molecule, so a lower form may lie behind a barrier. A path may pass through such a form, and the values still count from the given one.", "the_layer_alone_in_rev-vdW-DF2": {"copies_by_their_bonds": {"N to 3 Ru": 6}}, "search": "The learned potential PET-MAD began 64 scans, and refined the lowest. DFT tried 4 of its lowest paths, and a lower one may exist. Moves between sites, of the spectators too, are taken to be faster than the step.", "known_errors": ["Against 15 barriers of small molecules on Ru, Rh, Ir and NiAl, derived from measurements (three are those of functionals that match molecular beams, one of them RPBE), the mean absolute error was 0.41 eV (46% of the mean size) in rev-vdW-DF2, 0.50 (55%) in r²SCAN+rVV10, 0.35 (39%) in optB88-vdW and 0.16 (18%) in RPBE. On average rev-vdW-DF2 put the 7 from the gas 0.56 eV (77%) too low, the 5 splittings on the surface 0.29 eV (31%) too low and the 3 recombinations 0.28 eV (22%) too high. In rev-vdW-DF2, 29 differences between them of over 0.2 eV (0.87 on average) were 58% off, and 86% had the right sign. So rev-vdW-DF2 missed our pass mark (0.2 eV and 25%, with differences under 50% off and 85% right in sign). RPBE met it. Trends between faces are barely tested. No measured case had a halogen, a precursor or a large ligand, or was on Mo or a silicide.", "In all 26 whole reactions that were checked against tabulated enthalpies (of metal halides, carbonyls and RuO₄), all four methods put the way from the gaseous precursor to the film too far uphill, by a mean 1.6 to 1.9 eV a molecule (47% to 57% of the mean size). Their spread doesn't show this error, and how it's shared among the steps is unknown.", "That check is of clean faces. Among spectators only two values were checked, water's binding among O on Ru and CO's barrier to burning among O on Rh (with 0.44 of a layer, against the measured 0.5), and the mean absolute error was 0.18 eV (20% of the mean size) in rev-vdW-DF2, 0.33 (37%) in r²SCAN+rVV10, 0.18 (21%) in optB88-vdW and 0.27 (30%) in RPBE. These are too few for a pass.", "A lower arrangement may exist. A fragment that is no step's reactant has seldom had such a start.", "Of 161 random states and tops on covered faces, a search twice as long from another seed found one lower by over 0.1 eV for 29 (18%), by 1.12 eV at most, and only a higher one for 25. It found one for 1 of the 2 that had none.", "In 14 random cases with no spin in the narrower cells, VASP's r²SCAN+rVV10 gave the saddles' heights over their two ends within 0.008 eV of this program's on average (1.0% of their mean size), and 0.04 eV at worst."], "outcome": "On the lowest proposed path DFT couldn't converge this step's saddle, so the barrier is only an estimate, which may be too high or too low. The top is no stationary point: DFT relaxed it with its reacting coordinates held where PET-MAD's path was highest, and with springs on any other bond within the adsorbate that was about to part. ", "in_rev-vdW-DF2": {"apart": {"Ru(C6H6)(chd)*": "C to 1 Ru (×4)"}, "at_the_top": {"bonds_to_the_slab_Å": {"C2–Ru(s)": [2.22], "C4–Ru(s)": [2.2, 2.54], "C6–Ru(s)": [2.23], "C14–Ru(s)": [2.24], "C18–Ru(s)": [2.39], "C26–Ru(s)": [2.3]}, "own_bonds_Å": {"C2–C4": 1.43, "C4–C6": 1.45, "C6–C8": 1.52, "C8–C11": 1.54, "C2–C14": 1.44, "C11–C14": 1.51, "Ru1–C16": 2.19, "Ru1–C18": 2.12, "C16–C18": 1.46, "Ru1–C20": 2.06, "C18–C20": 1.46, "Ru1–C22": 2.1, "C20–C22": 1.44, "Ru1–C24": 2.25, "C22–C24": 1.42, "C16–C26": 1.48, "C24–C26": 1.47}, "bader_charge_e": -0.53, "bader_charges_e": {"Ru1": 0.29, "C2": -0.13, "C4": -0.16, "C6": -0.14, "C8": 0.06, "C11": 0.06, "C14": -0.12, "C16": -0.13, "C18": -0.18, "C20": -0.12, "C22": -0.08, "C24": -0.07, "C26": -0.09}, "work_function_eV": {"the_layer_alone": 4.18, "with_it": 3.35}, "moment_of_the_cell_μB": 0.55, "wavenumbers_cm-1": "43 53 61 78 99 123 137 144 152 205 213 239 260 281 299 351 378 383 420 467 497 511 531 545 553 675 747 754 776 785 790 808 825 832 836 880 883 900 918 933 955 967 975 989 999 1022 1073 1095 1105 1114 1141 1166 1220 1223 1237 1275 1298 1298 1340 1345 1356 1365 1373 1409 1412 1428 1446 2765 2806 2880 2886 2900 2958 2982 2995 3029 3041 3052 3083 3097 3118", "to_the_nearest_spectators_Å": ["H10–H(l) 2.09", "H13–H(l) 2.14", "H27–N(l) 2.40"]}}, "notes": ["The clean face's top is no saddle.", "The two faces' tops are bound in unlike ways, so their difference includes a change of path.", "In RPBE the reactant lies above the free molecule at this structure, so barriers and rates from that state mean little there."], "run_times": ["a search for a fragment's layers with the learned potential PET-MAD (162 atoms): 2,599 s on 16 vCPUs (AMD EPYC).", "anneals by molecular dynamics, and relaxations with a learned potential, and not DFT (112 atoms): 93 s on one shared H100.", "relaxations with a learned potential, and not DFT (112 atoms): 1 s on one shared H100.", "rev-vdW-DF2 relaxation of a slab in our DFT code, 4 runs (112 atoms): 84 to 139 s each on 16 vCPUs (AMD EPYC).", "rev-vdW-DF2 single point on a slab in our DFT code, with a search for lower electronic states, 3 runs (112 atoms): 53 to 820 s each on 16 vCPUs (AMD EPYC).", "a search for a fragment's poses with the learned potential PET-MAD (127 atoms): 364 s on 16 vCPUs (AMD EPYC).", "a search for a step's saddles with the learned potential PET-MAD, 2 runs (127 to 139 atoms): 5,656 to 9,836 s each on 16 vCPUs (AMD EPYC, Intel Xeon).", "a search for a fragment's poses among spectators with the learned potential PET-MAD (139 atoms): 388 s on 16 vCPUs (Intel Xeon).", "rev-vdW-DF2 search for a saddle and its ends in our DFT code, with the learned potential PET-MAD choosing the steps (139 atoms): 31,283 s on 16 vCPUs (AMD EPYC).", "r²SCAN+rVV10 single point on a slab in our DFT code, with a search for lower electronic states (112 atoms): 317 s on 16 vCPUs (AMD EPYC).", "optB88-vdW single point on a slab in our DFT code, with a search for lower electronic states (112 atoms): 142 s on 16 vCPUs (AMD EPYC).", "RPBE single point on a slab in our DFT code, with a search for lower electronic states (112 atoms): 80 s on 16 vCPUs (AMD EPYC).", "rev-vdW-DF2 single point on a slab in our DFT code, with a search for lower electronic states (139 atoms): 587 s on 32 vCPUs (AMD EPYC).", "r²SCAN+rVV10 single point on a slab in our DFT code, with a search for lower electronic states (139 atoms): 714 s on 32 vCPUs (AMD EPYC).", "optB88-vdW single point on a slab in our DFT code, with a search for lower electronic states (139 atoms): 1,297 s on 32 vCPUs (Intel Xeon).", "RPBE single point on a slab in our DFT code, with a search for lower electronic states (139 atoms): 971 s on 32 vCPUs (Intel Xeon).", "rev-vdW-DF2 force constants of an adsorbate by finite differences in our DFT code, 5 runs (139 atoms): 2,237 to 3,119 s each on 16 vCPUs (AMD EPYC)."]}